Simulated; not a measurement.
{"formula": "AgScHfS4", "space_group": "Imma", "property": "effective masses", "method": {"name": "r²SCAN without spin–orbit coupling or phonons, as the bare bands' conductivity masses, averaged over each edge's carriers at 300 K", "program": "The DFT code and BoltzTraP2 26.3.1", "known_error": "In our tests against HSE06 with spin–orbit coupling, r²SCAN's mean masses were 8% off for the electrons of 12 semiconductors and 13% off for the holes of nine, which were mostly too light."}, "notes": ["A carrier's mass is the harmonic mean over directions.", "The distance to the next band is the least at one k-point, among the states within 0.1 eV of the edge.", "The remaining notes are on the crystal's structure and ground state.", "r²SCAN puts Cu's and Ag's filled d levels too high, so such a compound's gap is typically 0.6 to 1.1 eV too narrow, and can close."], "values": {"electron_mass_mₑ": 0.43, "electron_masses_by_direction_mₑ": {"along a": 0.34, "along b": 0.36, "along c": 0.74}, "electron_density_of_states_mass_mₑ": 0.41, "effective_density_of_conduction_states_at_300_K_per_cm3": 6.6e+18, "conduction_bottom_at": "Γ", "distance_to_the_next_conduction_band_eV": 0.1, "hole_mass_mₑ": 0.59, "hole_masses_by_direction_mₑ": {"along a": 0.33, "along c": 0.7, "along b": 1.8}, "hole_density_of_states_mass_mₑ": 0.75, "effective_density_of_valence_states_at_300_K_per_cm3": 1.6e+19, "valence_top_at": "Γ", "distance_to_the_next_valence_band_eV": 0.03}, "structure": {"cell": {"a": 7.532, "b": 7.59, "c": 10.718}, "sites": [["Ag", "4e", 0, 0.25, 0.6216], ["Sc", "4a", 0, 0, 0], ["Hf", "4c", 0.25, 0.25, 0.25], ["S", "8h", 0, 0.021, 0.2432], ["S", "8i", 0.2313, 0.25, 0.0139]], "relaxed_in": "r²SCAN", "starting_structure": "a calculated one from the Alexandria database"}, "ground_state": {"method": "r²SCAN", "program": "dft", "energy_above_hull_meV_per_atom": 0, "magnetic_order": "none"}, "run_times": {"this_property": ["r²SCAN single point with band energies (14 atoms, 72 k-points, bands at 38 k-points): 18 s on 4 vCPUs (AMD EPYC).", "r²SCAN single point with band energies, 5 runs (14 atoms, 72 k-points): from 16 s (bands at 167 k-points) to 22 s (bands at 320 k-points) on 16 vCPUs (AMD EPYC), summing to 88 s.", "BoltzTraP2, band interpolation and Boltzmann transport (14 atoms, 6 bands, 602 irreducible k-points): 13 s on 4 vCPUs (AMD EPYC).", "Together these used 26 vCPU-minutes."]}}